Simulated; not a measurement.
{"title": "HF breaking the Ge–Si dimer bond of (*Ge)(*Si)(*SiH)GeF, on Si₀.₅Ge₀.₅(100)-(2×1), with one H on each dimer atom, at site 5", "sort": "cleavage of a dimer bond", "process": "chemical etching, by neutral molecules or atoms in a vacuum, with no ions, light or solvent", "equation": "(*Ge)(*Si)(*SiH)GeF + HF(g) → (*Ge)(*Si)GeF₂ + *SiH₂", "notation": "A star marks an atom that is bound to the rest of the solid, a dot a dangling bond, and (g) one molecule or atom in the gas.", "surface": "Si₀.₅Ge₀.₅(100)-(2×1), with one H on each dimer atom. On the reacting Ge atom, F took the place of H.", "molecules": ["HF, hydrogen fluoride"], "series": [{"series": "A molecule breaks one of a surface atom's bonds (the etchant: HF; the surface: Si₀.₅Ge₀.₅(100)-(2×1), with one H on each dimer atom; the site: 5; the bond: to *SiH (a dimer bond); the atom's end groups: F; the atom's bonds to the solid: 3)", "what_changes": "the proton's relay", "here": "none"}, {"series": "A molecule breaks one of a surface atom's bonds (the etchant: HF; the proton's relay: none; the surface: Si₀.₅Ge₀.₅(100)-(2×1), with one H on each dimer atom; the site: 5; the atom's end groups: F; the atom's bonds to the solid: 3; the kind of bond: one to the solid)", "what_changes": "the bond", "here": "to *SiH (a dimer bond)"}, {"series": "A molecule breaks one of a surface atom's bonds (the etchant: HF; the proton's relay: none; the surface: Si₀.₅Ge₀.₅(100)-(2×1), with one H on each dimer atom; the site: 5; the bond: to *SiH (a dimer bond); the atom's bonds to the solid: 3)", "what_changes": "the atom's end groups", "here": "F"}, {"series": "A molecule breaks one of a surface atom's bonds (the etchant: HF; the proton's relay: none; the atom's end groups: F; the atom's bonds to the solid: 3; the kind of bond: one to the solid)", "what_changes": "the surface and its site, and where an atom has unlike bonds the one that breaks", "here": "Si₀.₅Ge₀.₅(100)-(2×1), with one H on each dimer atom; site 5; (*Ge)(*Si)(*SiH)GeF; bond to *SiH (a dimer bond)"}, {"series": "A molecule breaks one of a surface atom's bonds (the etchant: HF; the proton's relay: none; the surface: Si₀.₅Ge₀.₅(100)-(2×1), with one H on each dimer atom; the site: 5; the atom's end groups at first: F; the kind of bond: one to the solid; the earlier steps' gas: HF)", "what_changes": "the number of earlier steps on that atom, and where an atom has unlike bonds the one that breaks", "here": "0, (*Ge)(*Si)(*SiH)GeF, bond to *SiH (a dimer bond)"}], "method": {"slab": "The slab was cut from the bulk crystal, with 7 atomic layers and an H-capped back. The lowest 2 layers and their H are held. For this record DFT relaxed all but the 32 held atoms of the slab's 80 (Ge₂₈Si₂₈H₂₃F), in a periodic cell of 11.07 by 11.07 Å at 90° (1.22 nm²) that is 25 Å high. The cell's sides and the held atoms' places were set beforehand, with our DFT code, another plane-wave PAW code.", "dft": "Plane-wave PAW DFT in VASP 6.6.1, with a cutoff of 500 eV, a 2×2 mesh of k-points shifted from Γ by 0.5 and 0.5 of a step, Gaussian smearing of 0.01 eV and a dipole correction. Each gas is one molecule in a box, at the same cutoff. The PAW datasets are VASP's F_GW_new, Ge_GW, Ge_d, H_GW and Si, whose projectors are applied in real space on slabs. Of an element's two, the one with the d shell as valence is for its atoms in the bonds that the search named, those that leave, those bound to N, O or F before the step, and a gas's. Structures were converged on r²SCAN+rVV10's own forces, to 0.03 eV/Å unless a doubt says otherwise, by our optimiser, in which a learned potential only chooses the next point. Each energy is then a single point from a fresh start, with its total moment held at a whole number. Where a closed shell on a slab had orbitals that polarise easily, or a narrow gap, a start with opposed moments was tried too, and a triplet if that won, if the gap was narrow or, in r²SCAN+rVV10, if one atom had filled and empty levels close together. A molecule with a small gap was tried at other total moments. Other methods began from r²SCAN+rVV10's moments, and on a slab kept an open shell's total. The lowest state is given, and that search can miss a lower one. The values in HSE06-D3(BJ), rev-vdW-DF2 and RPBE are such single points on r²SCAN+rVV10's structures, and not those methods' own minima or saddles. RPBE has no dispersion term, so can put a state that dispersion binds, as it does a large adsorbed molecule, far too high. Short launches in RPBE start each run, seed its spins, and print the charges of r²SCAN+rVV10's orbitals, which they then hold still. Their energies and forces, of which VASP can warn, aren't used. HSE06's exact exchange is on VASP's coarser grid (PRECFOCK = Fast), which by an estimate puts about 1% of such cases off by 0.02 to 0.05 eV, or over 10% of a small value.", "search": "Paths were searched with the potential PET-MAD (PET-MAD-S 1.6, learned from r²SCAN without spin), with D3(BJ) added. From 1 choice of reacting atoms it relaxed 97 poses with the bonds half made, tried to climb from 3 of them to saddles, and drove the bonds from 10 other starts, and found 13 paths, repeats included. 2 of the lowest paths were then tried in DFT. The record gives one that runs downhill from the gas if there is one, and otherwise the lowest, preferring those without side reactions. Each saddle has a negative curvature in DFT, and was followed down on both sides. A lower path, or another reaction altogether, may exist. Any barrier between the gas and the path's start wasn't searched for in DFT. Beside those counts, a second search from 22 new starts, with another learned potential, offered DFT one further path. The lowest product was also sought by a second search, from new starts. DFT also relaxed an adsorbed form that an earlier search had met on this surface, for this step or another. That gave the adsorbed complex.", "clusters": "A value “on a cluster” is the slab's in HSE06-D3(BJ), plus the named method's less HSE06-D3(BJ)'s on H14F2Ge3Si6, which is cut from each structure around the reacting atoms, with H on its 12 cut bonds. A gas is its own cluster. Those runs are PySCF's, all-electron and scalar-relativistic (X2C), with density fitting and no counterpoise correction. The functionals are in x2c-TZVPPall with added diffuse functions, and the VV10 and rVV10 terms are evaluated on densities that were converged without them. Whatever the cluster leaves out, such as most of a molecule's binding by dispersion, stays the hybrid's. As a test of the cut, the change from r²SCAN+rVV10 to HSE06-D3(BJ) in the barrier differs by 0.02 eV between cluster and slab, or 1% of that value. In six steps of deposition, ωB97M-V's values on a cluster lay a mean 0.07 eV (6%) from its values on the whole slab in our DFT code, mostly binding more, and 0.19 eV (25%) for one adsorption.", "zero_point_terms": "They are harmonic, from the vibrations of 10 atoms at and around the reacting bonds, with all the others held. DFT's are from central differences of 0.03 Å, which soften the turning of an X–H, so that a free H₂'s or HF's reads up to about 200i cm⁻¹. "}, "known_errors": ["Where 17 saddles from the same search were set against experiments, mostly for small molecules on silicon and metals, r²SCAN+rVV10's energy from the gas was off by 0.38 eV on average (70% of their mean size), and too low in 16. Against seven measured activation energies of eliminations from silanes, halodisilanes and germanes in the gas, r²SCAN+rVV10 with zero-point terms was off by 0.18 eV on average (8%), and missed our mark on the changes between like reactions (0.28 eV off, or about 100% of their mean size). On those molecules ωB97M-V (7%) and CCSD(T) (5%) met our marks. The highest step of one atom's removal didn't predict the measured activation energies of eight whole etches of Si and SiO₂, and missed our mark. Three of those, all by halogens or their atoms, had a stage for which no path to a stable product was found, and the other five were off by 0.8 eV on average (about 80%). These checks, and any counts of repeated searches, are from calculations in our DFT code, another code. The quickest 26 of 28 steps that were searched afresh in both codes had the same sort of outcome, though in one a search found only a part of the path. Their r²SCAN+rVV10 barriers and other energies differed by a mean 0.018 eV (under 2%), and by at most 0.05 eV but for two reaction energies (0.13 and 0.28 eV), whose searches probably found different products. The other 2 weren't compared.", "In a random 44 steps with a whole barrier, a harder search from another seed moved that by a mean 0.04 eV (3%), and lowered no highest saddle by over 0.05 eV, but in two it found only a barrier 0.3 or 0.5 eV (5 or 48%) higher. Of eight with a partial or stray path, it lowered one by 1.05 eV (75% of those barriers' mean). Of 11 with no barrier, it gave a saddle in one. ", "Energies are electronic ones, extrapolated to no smearing, with no zero-point, thermal or entropy terms and no spin–orbit coupling. They hold for this slab and coverage, and the slab's size wasn't varied for this case."], "doubts": ["The alloy is one random arrangement, with each layer half Ge and every dimer Si–Ge, whereas Ge gathers at a real face."], "reacting_bonds": {"mechanism_searched": "The reacting Ge atom gains F, and the Si atom from which it parts gains H.", "site_and_mechanism": "directly", "bonds_to_form": ["Ge54–F81", "Si55–H82"], "bonds_to_break": ["F81–H82", "Ge54–Si55"]}, "outcome": "One saddle was found on the path.", "values": [{"quantity": "barrier", "definition": "The energy of the saddle less that of the adsorbed complex. The path itself starts 0.08 eV above the latter, and no barrier between those two was calculated.", "eV": {"r²SCAN+rVV10": 1.61, "HSE06-D3(BJ)": 1.66, "rev-vdW-DF2": 1.5, "RPBE": 1.53, "ωB97M-V on a cluster": 1.75}, "agreement": "The slab's 3 methods with dispersion span 0.16 eV, or 10% of r²SCAN+rVV10's value.", "zero_point_term_to_add_eV": {"r²SCAN+rVV10": -0.09}}, {"quantity": "saddle's energy from the gas", "definition": "The energy of the saddle less that of the reactants apart. It's negative where the saddle lies below the gas's level.", "eV": {"r²SCAN+rVV10": 1.03, "HSE06-D3(BJ)": 1.17, "rev-vdW-DF2": 0.97, "RPBE": 1.34, "ωB97M-V on a cluster": 1.24}, "agreement": "The slab's 3 methods with dispersion agree on the sign, and span 0.20 eV, or 19% of r²SCAN+rVV10's value. RPBE, without dispersion, has the same sign as r²SCAN+rVV10.", "zero_point_term_to_add_eV": {"r²SCAN+rVV10": -0.02}}, {"quantity": "reverse barrier", "definition": "The energy of the saddle less that of the path's end.", "eV": {"r²SCAN+rVV10": 1.83, "HSE06-D3(BJ)": 1.78, "rev-vdW-DF2": 1.66, "RPBE": 1.61, "ωB97M-V on a cluster": 2.01}, "agreement": "The slab's 3 methods with dispersion span 0.17 eV, or 9% of r²SCAN+rVV10's value.", "zero_point_term_to_add_eV": {"r²SCAN+rVV10": -0.04}}, {"quantity": "adsorption energy", "definition": "The energy of the adsorbed complex less that of the reactants apart. It's negative where the gas binds, before it reacts. Only places near the reacting sites were searched.", "eV": {"r²SCAN+rVV10": -0.57, "HSE06-D3(BJ)": -0.49, "rev-vdW-DF2": -0.52, "RPBE": -0.19, "ωB97M-V on a cluster": -0.5}, "agreement": "The slab's 3 methods with dispersion agree on the sign, and span 0.08 eV, or 14% of r²SCAN+rVV10's value. RPBE, without dispersion, has the same sign as r²SCAN+rVV10.", "zero_point_term_to_add_eV": {"r²SCAN+rVV10": 0.08}}, {"quantity": "reaction energy", "definition": "The energy of the path's end less that of the reactants apart. It's negative where the step releases energy. The product is the minimum in which this path ends, and may not be the lowest.", "eV": {"r²SCAN+rVV10": -0.8, "HSE06-D3(BJ)": -0.6, "rev-vdW-DF2": -0.69, "RPBE": -0.27, "ωB97M-V on a cluster": -0.77}, "agreement": "The slab's 3 methods with dispersion agree on the sign, and span 0.20 eV, or 25% of r²SCAN+rVV10's value. RPBE, without dispersion, has the same sign as r²SCAN+rVV10.", "zero_point_term_to_add_eV": {"r²SCAN+rVV10": 0.02}}], "rate_constants": {"about": "log₁₀ of rates in s⁻¹ over one saddle at one site, by harmonic transition-state theory. Each takes its method's energies, and r²SCAN+rVV10's quantum vibrations of the atoms that the zero-point terms cover, with those under 50 cm⁻¹ raised to that. The spread is that of the methods with dispersion. It isn't the whole error, since tunnelling, other paths, anharmonic motion and the other atoms' entropy are left out. None is given where a barrier is too low for the theory, or from a molecule that the method binds by under 3kT. They haven't been checked against measurements, and aren't rates of growth or etching.", "tables": [{"of": "From the gas over the saddle. It's for a free site and an ideal gas at 1 Torr, and holds while adsorbed molecules mostly desorb again. None is given where they would mostly fill the site.", "rates": [{"celsius": 25, "log10_per_second": {"r²SCAN+rVV10": -13.8, "HSE06-D3(BJ)": -16.1, "rev-vdW-DF2": -12.8, "RPBE": -19.0, "ωB97M-V on a cluster": -17.3}, "spread_in_decades": 4.5}, {"celsius": 250, "log10_per_second": {"r²SCAN+rVV10": -6.5, "HSE06-D3(BJ)": -7.9, "rev-vdW-DF2": -5.9, "RPBE": -9.5, "ωB97M-V on a cluster": -8.5}, "spread_in_decades": 2.6}, {"celsius": 600, "log10_per_second": {"r²SCAN+rVV10": -2.6, "HSE06-D3(BJ)": -3.3, "rev-vdW-DF2": -2.2, "RPBE": -4.3, "ωB97M-V on a cluster": -3.8}, "spread_in_decades": 1.6}]}, {"of": "From the adsorbed complex over the saddle. The molecule can desorb instead, so this doesn't rank gases by how readily they react.", "rates": [{"celsius": 25, "log10_per_second": {"r²SCAN+rVV10": -13.1, "HSE06-D3(BJ)": -14.0, "rev-vdW-DF2": -11.2, "RPBE": -11.8, "ωB97M-V on a cluster": -15.4}, "spread_in_decades": 4.2}, {"celsius": 250, "log10_per_second": {"r²SCAN+rVV10": -2.0, "HSE06-D3(BJ)": -2.5, "rev-vdW-DF2": -0.9, "RPBE": null, "ωB97M-V on a cluster": -3.3}, "spread_in_decades": 2.4}, {"celsius": 600, "log10_per_second": {"r²SCAN+rVV10": 3.9, "HSE06-D3(BJ)": 3.6, "rev-vdW-DF2": 4.5, "RPBE": null, "ωB97M-V on a cluster": 3.1}, "spread_in_decades": 1.4}]}, {"of": "Backwards from the path's end over the saddle.", "rates": [{"celsius": 25, "log10_per_second": {"r²SCAN+rVV10": -17.8, "HSE06-D3(BJ)": -16.8, "rev-vdW-DF2": -14.9, "RPBE": -14.0, "ωB97M-V on a cluster": -20.9}, "spread_in_decades": 6.0}, {"celsius": 250, "log10_per_second": {"r²SCAN+rVV10": -4.6, "HSE06-D3(BJ)": -4.0, "rev-vdW-DF2": -2.9, "RPBE": -2.4, "ωB97M-V on a cluster": -6.3}, "spread_in_decades": 3.4}, {"celsius": 600, "log10_per_second": {"r²SCAN+rVV10": 2.5, "HSE06-D3(BJ)": 2.8, "rev-vdW-DF2": 3.4, "RPBE": 3.7, "ωB97M-V on a cluster": 1.4}, "spread_in_decades": 2.0}]}]}, "notes": ["A separate search over sites and conformers found no product of this equation alone that lies more than 0.05 eV below this path's."], "states": {"about": "All of these are r²SCAN+rVV10's, unless a key names another method. An atom's number is its place in the cell, and a bonded neighbour is any atom within about 1.3 times the sum of the covalent radii, which at a saddle can be a mere contact. Energies count from the surface before the step, with any arriving gas far away. An imaginary wavenumber is from DFT's curvature along a direction that the optimiser's model gave, so its size is roughly a lower limit. Stiff vibrations are the harmonic ones above 1300 cm⁻¹, of the atoms around the reacting bonds alone. A slab's gap and edges are those of the whole thin slab at its k-points, surface states and underside included, so they aren't the material's own. Those points omit Γ, so they can overstate even the slab's gap, and serve only to compare states. Where a molecule has no bound empty level, its LUMO is a state of its box. The dipole is the whole cell's, and is positive where its positive end is on top. Bader's charges are left out where their basins were doubtful, and on a slab with covalent bonds between like atoms, where their signs can mislead. Hirshfeld's are on another scale, and are usually several times smaller. ", "in_order": [{"state": "the surface before the step", "is": "a minimum", "lengths_Å": {"Ge54–Si55": 2.46}, "stiff_vibrations_per_cm": [2167], "bonded_neighbours_Å": {"Ge54": "F80 1.77, Si43 2.40, Si55 2.46, Ge46 2.44", "Si55": "H78 1.49, Si47 2.35, Si48 2.36, Ge54 2.46"}, "hirshfeld_charges_e": {"Ge54": 0.18, "Si55": 0.07}, "gap_eV": {"r²SCAN+rVV10": 1.65, "HSE06-D3(BJ)": 2.03}, "band_edges_from_the_vacuum_eV": {"r²SCAN+rVV10": {"highest_filled": -5.38, "lowest_empty": -3.73}, "HSE06-D3(BJ)": {"highest_filled": -5.6, "lowest_empty": -3.56}}, "dipole_e_Å": -0.22}, {"state": "the arriving gas", "is": "a molecule of HF", "lengths_Å": {"F81–H82": 0.92}, "stiff_vibrations_per_cm": [4055], "bonded_neighbours_Å": {"F81": "H82 0.92", "H82": "F81 0.92"}, "hirshfeld_charges_e": {"F81": -0.22, "H82": 0.22}, "homo_lumo_gap_eV": {"r²SCAN+rVV10": 9.72, "HSE06-D3(BJ)": 10.73}}, {"state": "the adsorbed complex", "is": "a minimum off the path, the lowest that was found with the gas whole, which may lie at another site", "energy_eV": -0.57, "lengths_Å": {"F81–H82": 0.95, "H82–F80": 1.58, "H82–Ge54": 2.74}, "stiff_vibrations_per_cm": [2167, 3428], "bonded_neighbours_Å": {"Ge54": "F80 1.82, Si43 2.39, Si55 2.46, Ge46 2.44", "F80": "Ge54 1.82", "F81": "H82 0.95", "H82": "F81 0.95"}, "hirshfeld_charges_e": {"Ge54": 0.18, "F80": -0.21, "F81": -0.2, "H82": 0.13}, "gap_eV": {"r²SCAN+rVV10": 1.63, "HSE06-D3(BJ)": 2.02}, "dipole_e_Å": -0.18}, {"state": "the path's start", "is": "a minimum", "energy_eV": -0.49, "lengths_Å": {"Ge54–F81": 3.31, "Si55–H82": 3.37, "F81–H82": 0.95, "Ge54–Si55": 2.46}}, {"state": "the saddle", "is": "a saddle", "energy_eV": 1.03, "lengths_Å": {"Ge54–F81": 2.17, "Si55–H82": 2.07, "F81–H82": 1.01, "Ge54–Si55": 3.16}, "angles_deg": {"H82–F81–Ge54": 82, "Si55–Ge54–F81": 67, "F81–H82–Si55": 166, "Ge54–Si55–H82": 45}, "imaginary_wavenumber_per_cm": 229, "stiff_vibrations_per_cm": [2091, 2267], "bonded_neighbours_Å": {"Ge54": "F80 1.78, F81 2.17, Si43 2.38, Ge46 2.42", "Si55": "H78 1.50, Si47 2.34, Si48 2.35", "F81": "H82 1.01, Ge54 2.17", "H82": "F81 1.01"}, "hirshfeld_charges_e": {"Ge54": 0.27, "Si55": 0.0, "F81": -0.13, "H82": 0.08}, "gap_eV": {"r²SCAN+rVV10": 1.56, "HSE06-D3(BJ)": 1.98}, "dipole_e_Å": -0.18}, {"state": "the path's end", "is": "a minimum", "energy_eV": -0.8, "lengths_Å": {"Ge54–F81": 1.75, "Si55–H82": 1.48, "F81–H82": 2.36, "Ge54–Si55": 4.15}, "stiff_vibrations_per_cm": [2160, 2220], "bonded_neighbours_Å": {"Ge54": "F81 1.75, F80 1.77, Si43 2.39, Ge46 2.43", "Si55": "H82 1.48, H78 1.49, Si47 2.35, Si48 2.35", "F81": "Ge54 1.75", "H82": "Si55 1.48"}, "hirshfeld_charges_e": {"Ge54": 0.33, "Si55": 0.12, "F81": -0.23, "H82": -0.06}, "gap_eV": {"r²SCAN+rVV10": 1.73, "HSE06-D3(BJ)": 2.13}, "dipole_e_Å": -0.25}]}, "structures": {"about": "Positions in Å of the reacting groups and the atoms that hold them, with the vacuum along +z. The minima and saddles are r²SCAN+rVV10's. The slab is periodic in its plane, so two bonded atoms may be printed a cell apart.", "the path's start": "Si43 4.12 9.79 13.85; Ge46 1.27 6.93 13.92; Si47 -1.30 9.61 13.92; Si48 1.46 12.37 13.85; Ge54 2.22 8.89 15.01; Si55 0.47 10.62 15.08; H78 0.16 10.96 16.49; F80 2.67 8.54 16.73; F81 2.83 10.91 17.56; H82 2.81 9.98 17.42", "the saddle": "Si43 4.17 9.84 13.79; Ge46 1.21 6.89 13.88; Si47 -1.28 9.63 13.96; Si48 1.43 12.34 13.86; Ge54 2.66 8.46 15.02; Si55 0.42 10.68 15.18; H78 -0.22 11.38 16.34; F80 3.79 7.36 15.86; F81 2.30 9.13 17.05; H82 1.62 9.71 16.57", "the path's end": "Si43 4.17 9.81 13.82; Ge46 1.25 6.90 13.92; Si47 -1.33 9.65 13.93; Si48 1.42 12.39 13.84; Ge54 2.89 8.25 15.10; Si55 -0.06 11.16 15.19; H78 -1.01 12.14 15.80; F80 4.09 7.09 15.67; F81 2.36 8.87 16.64; H82 0.68 10.49 16.29"}, "run_times": ["search for the step's paths with the learned potential PET-MAD and D3(BJ) (82 atoms): 1,771 s on 16 vCPUs (AMD EPYC).", "starts for a second search with the learned potential PET-MAD and D3(BJ) (82 atoms): 257 s on 8 vCPUs (AMD EPYC).", "searches for saddles and their ends with a learned potential, and not DFT (82 atoms): 34 s on one shared H100.", "single points on a second search's paths with the learned potential PET-MAD and D3(BJ) (82 atoms): 39 s on 4 vCPUs (AMD EPYC).", "search for the lowest product with the learned potential PET-MAD and D3(BJ) (82 atoms): 214 s on 16 vCPUs (AMD EPYC).", "first guesses at the step's saddles with the learned potential PET-MAD and D3(BJ) (82 atoms): 215 s on 16 vCPUs (AMD EPYC).", "relaxations with a learned potential, and not DFT (82 atoms): 43 s on one shared H100.", "checks of the proposed structures with the learned potential PET-MAD and D3(BJ) (82 atoms): 20 s on 8 vCPUs (AMD EPYC).", "single points of a molecule or a capped cluster in HSE06-D3(BJ), ωB97M-V, r²SCAN+rVV10, in a triple-zeta basis, in PySCF, 4 runs (23 to 25 atoms): 159 to 275 s each on 16 vCPUs (AMD EPYC, Intel Xeon).", "single points of a molecule or a capped cluster in HSE06-D3(BJ), ωB97M-V, r²SCAN+rVV10, in a triple-zeta basis, in PySCF (2 atoms): 10 s on 8 vCPUs (AMD EPYC)."]}